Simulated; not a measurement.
{"formula": "Fr2ZnS2", "space_group": "Ibam", "property": "refractive index and optical absorption", "method": {"name": "r²SCAN+rVV10 by independent particles, moved to HSE06's gap, without excitons, local fields, phonons or spin–orbit coupling", "program": "dft", "known_error": "In our tests on 54 crystals with direct gaps over 1.2 eV, it missed the refractive index measured below the gap by 3% on average, while Abbe numbers were about a quarter too high, and absorption near the edge was often only half the measured."}, "notes": ["The onsets share the error of HSE06's gap. In our tests on 150 semiconductors to which it gave 1 to 4 eV, HSE06 missed the measured gap by 0.3 eV on average, and was up to about 1 eV too narrow in ionic ones.", "The remaining notes are on the crystal's structure and ground state.", "Nearly all the compounds of Fr from which the hull is built are copies of like elements' compounds, so a missing competing phase is likelier than usual.", "The gap in r²SCAN+rVV10 is typically 20 to 30% too narrow, by our tests."], "caution": "Some of these results are doubtful; see the notes after them.", "values": {"refractive_index_at_long_wavelengths": 2.06, "electronic_permittivity": 4.26, "refractive_index_at_589_nm": 2.15, "refractive_index_at_589_nm_by_polarisation": {"along a": 2.12, "along b": 2.12, "along c": 2.2}, "birefringence_at_long_wavelengths": 0.074, "birefringence_at_589_nm": 0.082, "abbe_number": 17, "onset_of_direct_absorption_at_1_per_μm_eV": 3.34, "onset_above_band_gap_eV": 0.16, "onset_of_direct_absorption_at_10_per_μm_eV": 4.34, "direct_absorption_at_589_nm_per_μm": 0, "efficiency_of_an_ideal_solar_cell_0.5_μm_thick_by_direct_absorption_percent": 1.9}, "structure": {"cell": {"a": 7.29, "b": 14.08, "c": 6.403}, "sites": [["Fr", "8j", 0.1685, 0.3493, 0], ["Zn", "4a", 0, 0, 0.25], ["S", "8j", 0.1686, 0.0904, 0]], "relaxed_in": "r²SCAN+rVV10", "starting_structure": "a guess, made by putting other elements into another crystal's structure, with its cell estimated from like compounds, by learned potentials and a fit to DFT's volumes"}, "ground_state": {"method": "r²SCAN+rVV10", "program": "dft", "energy_above_hull_meV_per_atom": 0, "magnetic_order": "none"}, "notes_on_the_results": {"notes": ["Every transition is moved up by 0.53 eV, which makes the least direct gap 3.30 eV, as in HSE06. The band gap in HSE06 is 3.18 eV, and without phonons nothing is absorbed between the two.", "The transition across r²SCAN+rVV10's least direct gap, at Γ, is allowed: its Kane energy 2|p|²/m is 2.30 eV, as a mean over polarisations (6.9 along a, 0.00 along b and 0.00 along c). Another strong transition lies only 0.03 eV higher, and isn't counted.", "Some polarisation reaches 1 per μm at 3.31 eV, and at 3.47 eV all of them do, a spread of 0.16 eV. By axis, it is first reached at 3.31 eV along a, 3.34 eV along b and 3.47 eV along c.", "Up to 10 eV, the mean ε₂, smoothed by 0.1 eV, has peaks of 6.0 at 6.0 eV and 4.6 at 7.7 eV.", "Sunlight (AM1.5G) offers 1.1 mA/cm² above the band gap of 3.18 eV, of which a film 500 nm thick on a mirror, with no reflection at its front, absorbs 0.7 by direct transitions. With only the radiative loss of a perfect absorber with that gap, a film's efficiency would be 1.9%.", "Spin–orbit coupling, which is left out, narrows the least direct gap by 0.07 eV, and may move the onsets by as much."]}, "run_times": {"this_property": ["HSE06 single point with band energies (10 atoms, 32 k-points, bands at 4 k-points): 24 s on 32 vCPUs (Intel Xeon).", "r²SCAN+rVV10 single point with independent-particle optics, 2 runs (10 atoms, 48 k-points): 56 s (1 k-point for the optics, 24 empty bands) and 9.4 min (57 empty bands, k·p interpolation between the k-points) on 4 vCPUs (Intel Xeon).", "Together these used 54 vCPU-minutes."]}}